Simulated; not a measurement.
{"formula": "BaYb2NiO5", "space_group": "Immm", "property": "a calculation that gave no result", "of": {"calculation": "the spins' linear response", "settings": {"transition": "Néel", "functional": "r2SCAN"}}, "method": {"name": "the spins' linear response, for the crystal as relaxed in r²SCAN+U (U = 2.4 eV on Ni)", "program": "dft"}, "notes": ["The remaining notes are on the crystal's structure and ground state.", "A real form can lie above another if it is made at high pressure or temperature. DFT can also misrank two forms, as r²SCAN puts rutile above anatase, and hcp Co above bcc.", "r²SCAN binds trivalent Yb too weakly, by about 0.6 eV for each Yb atom beyond its usual error, and divalent YbCl₂ by 0.4, in our tests against measurement. It also puts Yb's filled 4f levels too high, which narrows the gap of a compound of divalent Yb or closes it.", "Beside the open 4f shell of trivalent Ce, Eu or Yb, the gap in r²SCAN+U usually opens at the 4f levels, and was 4 to 8 times too narrow in our tests on five oxides.", "r²SCAN+U can choose the wrong magnetic order, or give one to a crystal that really has none."], "structure": {"cell": {"a": 3.748, "b": 5.688, "c": 11.195}, "sites": [["Ba", "2a", 0, 0, 0], ["Yb", "4j", 0.5, 0, 0.2968], ["Ni", "2c", 0.5, 0.5, 0], ["O", "2d", 0.5, 0, 0.5], ["O", "8l", 0, 0.2394, 0.3496]], "relaxed_in": "r²SCAN+U (U = 2.4 eV on Ni)", "starting_structure": "a measured one from the Crystallography Open Database"}, "ground_state": {"method": "r²SCAN+U", "program": "dft", "energy_above_hull_meV_per_atom": 21, "magnetic_order": "antiferromagnetic"}, "notes_on_the_results": {"notes": ["The calculation in r²SCAN gave no ordering temperature. The response leaves out the U with which the crystal was relaxed. In this calculation the order doesn't hold, since some of its spins turn over or die, so there are no values.", "The remaining notes are on the crystal's structure and ground state.", "Another structure of this formula, a measured one (COD 1006038) in space group Pnma, lies 21 meV per atom below the crystal."]}, "run_times": {"this_calculation": ["r²SCAN single point (18 atoms, 4×4×4 k-mesh, spin-polarised, light settings): 86 s on 16 vCPUs (AMD EPYC)."]}}